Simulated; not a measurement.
{"material": "amorphous Nb₂O₅", "defect": "interstitial Ni", "method": "These results are calculated by density functional theory, in the hybrid HSE06 unless a key names another functional. The film is modelled by 6 periodic cells, with no surface, which were chosen from 8 for a low energy and a wide gap. First the learned potential PET-MAD-S 1.6 quenched them from the melt at about 60 K/ps, with springs to keep hot anions from pairing. r²SCAN then aged each by keeping whichever of over 100 local disturbances lowered it, and r²SCAN+rVV10 relaxed it to zero stress. Plain r²SCAN then relaxed its atoms once more. Each site is a random hollow of a cell. The film only relaxes about the defect, and isn't melted or annealed with it, so an impurity that was there during growth may be bonded otherwise. The search can move the defect by a bond or more, and to another place at each charge. Our plane-wave PAW DFT code relaxed each charge at fixed volume and spin, first in r²SCAN (500 eV) from distorted starts and from the neighbouring charges' structures, and then in HSE06 (450 eV) from the best of those, and at some sites also from the bond that two holes make in the cell with nothing added, at Γ. Spin–orbit coupling and zero-point motion are left out. Charged cells have Kumagai and Oba's correction, and vertical levels that of Gake et al., both in our own code, with the film's dielectric constants from perturbation theory in r²SCAN, at Γ in one to three of its cells. A carrier that is trapped away from the defect gets a point charge of its own, even in a neutral cell. Where such a neutral has one pair and no spin, the defect's point charge is shifted by the dipole of the ions' moves. With a distant carrier the correction is rough, and can be off by more than the error stated below.", "known_error": "In our tests, mostly on vacancies, H and main-group guests in oxides and nitrides, a site's thermodynamic level in HSE06 moved by 0.05 eV in VASP at the same structures (root mean square), by 0.2 in a cell four times as large, and by 0.2 with 60% more starts, which moved a mean of six sites by 0.1. Most hardly moved, and a few by 1 eV or more. Those starts moved HSE06's vertical levels by 0.4 eV, and formation energies in both HSE06 and r²SCAN by 0.2, apart from two sites in Si₃N₄. Where we compared them, HSE06's gaps of such cells lay from about 1.5 eV under measured ones (SiO₂ and AlN) to about 1 over (Nb₂O₅), so whether a level near an edge is in a real film's gap isn't settled.", "check_against_measurements": "In HSE06, eleven vertical levels in amorphous oxides were 0.9 eV from measured absorption, photoemission and detrapping energies (root mean square), which misses our bar of 0.6, though an absorption also has the attraction that these leave out. The error in a change was 1.2 eV, against 2.1 for predicting none. HSE06's thermodynamic levels in two silicate glasses failed against redox potentials in melts: under 80% of pairs were in order, and changes were worse than predicting none. A melt compensates each charge and these cells don't, and the errors follow the defect's charge, by about 1 eV for each unit.", "warnings": ["Some of these results are doubtful; see the notes after them."], "definitions": "A level is the Fermi level at which two relaxed charges are equal in energy, whatever barrier lies between them. A vertical level keeps the atoms of its first charge, and has no attraction between electron and hole. Each method's edges are its own highest filled and lowest empty levels of the same cell with nothing added. They can be tail states, and they and the film's own traps can lie on the miscoordinated atoms that a fast quench leaves. U is the level at which a charge gains an electron less that at which it loses one. It is given only at sites where every carrier is on or beside the defect, and the spin on the Ni changes in both steps with no bond between anions made or broken, so its mean needn't be the difference of the mean levels. A carrier counts as spread if under about half of it lies in a sphere of 15 atoms' volume. So small a cell can't hold a shallow, hydrogen-like state. A state with no unpaired electron is spin-restricted. Some vertical levels' final states were also tried with two unpaired electrons, of parallel or opposed spins, and the lowest that is on or beside the defect counts. Each method has its own state of each charge, which is the lowest that it found before any correction, except that one with a spread carrier has to be 0.7 eV lower to count, and one with a carrier trapped elsewhere 0.5 eV. Charges that weren't tried can be lower, as the film itself can trap further carriers. A bond is any contact within 0.45 Å of the covalent radii's sum that no third atom bridges at over 80°. But two cations, or two anions, that have two N or O neighbours in common count as bonded only if they share a filled orbital near the gap. Formation energies have the Fermi level at the method's own valence edge, and exchange atoms with fcc Ni. They leave out what the glass itself gained, where undoing the defect shows a gain. If the Ni held all the change, its formal valence would be the charge. An atom's spin or share is that in its Voronoi cell. Where a state lists contacts between the film's cations, two that have an N or O neighbour in common appear only if they share a filled orbital near the gap. A real bond can be missing from that list.", "charges_tried": ["+4", "+3", "+2", "+1", "0"], "site": "3 of 6", "place_angstrom": [3.38, 6.2, 2.91], "the_host_cells_atoms_by_number_of_bonds_in_r2scan": {"Nb": {"5": 15, "6": 15}, "O": {"1": 1, "2": 58, "3": 16}}, "structure_before_relaxing_made_from_the_r2scan_host": {"lattice_angstrom": [[11.75, 0.633, -0.668], [0.645, 11.845, -0.125], [-0.666, -0.126, 11.288]], "positions_angstrom": {"Nb1": [1.03, 0.92, 2.02], "Nb2": [6.25, 6.37, 5.54], "Nb3": [9.47, 6.59, 7.51], "Nb4": [0.09, 5.66, 10.86], "Nb5": [8.67, 11.7, 2.58], "Nb6": [3.38, 1.25, 7.48], "Nb7": [7.67, 9.99, 5.07], "Nb8": [6.0, 10.78, 8.37], "Nb9": [1.45, 8.86, 9.73], "Nb10": [4.15, 7.57, 7.63], "Nb11": [0.58, 3.43, 3.97], "Nb12": [4.41, 10.89, 3.3], "Nb13": [10.33, 3.9, 0.17], "Nb14": [7.87, 1.0, 9.8], "Nb15": [3.02, 8.23, 1.45], "Nb16": [5.35, 5.57, 0.38], "Nb17": [8.55, 8.78, 1.17], "Nb18": [7.04, 7.08, 9.2], "Nb19": [11.42, 10.81, 0.43], "Nb20": [7.35, 1.25, 6.17], "Nb21": [3.65, 2.7, 1.83], "Nb22": [4.13, 3.24, 5.2], "Nb23": [2.99, 4.23, 8.83], "Nb24": [11.64, 7.61, 2.38], "Nb25": [9.48, 4.25, 5.51], "Nb26": [8.15, 5.89, 2.36], "Nb27": [5.71, 0.15, 0.56], "Nb28": [2.42, 10.56, 6.39], "Nb29": [11.21, 9.23, 5.81], "Nb30": [0.96, 0.78, 9.57], "O31": [3.59, 1.39, 5.61], "O32": [8.13, 5.75, 6.13], "O33": [9.82, 11.8, 10.52], "O34": [11.18, 2.21, 0.68], "O35": [1.4, 8.02, 2.43], "O36": [2.39, 2.18, 9.06], "O37": [2.99, 0.69, 2.69], "O38": [10.12, 4.75, 7.2], "O39": [0.55, 10.19, 6.32], "O40": [8.37, 9.8, 3.23], "O41": [4.38, 6.92, 1.26], "O42": [5.96, 10.76, 4.26], "O43": [0.61, 1.54, 3.81], "O44": [8.98, 5.08, 0.81], "O45": [5.41, 10.92, 1.61], "O46": [3.13, 9.54, 0.25], "O47": [1.53, 0.48, 7.44], "O48": [7.92, 1.45, 7.94], "O49": [4.5, 1.59, 0.55], "O50": [10.93, 4.51, 10.37], "O51": [11.27, 4.06, 4.86], "O52": [7.1, 8.36, 5.47], "O53": [9.52, 9.92, 5.86], "O54": [7.16, 11.25, 6.5], "O55": [5.01, 0.95, 8.31], "O56": [6.58, 4.9, 1.52], "O57": [6.75, 6.25, 3.79], "O58": [10.7, 7.01, 9.0], "O59": [3.63, 3.28, 7.21], "O60": [3.09, 8.11, 9.21], "O61": [2.89, 8.8, 6.75], "O62": [5.62, 6.55, 10.44], "O63": [-0.64, 1.27, 9.3], "O64": [8.01, 10.63, 0.9], "O65": [1.81, 2.95, 2.11], "O66": [8.24, 7.96, 7.9], "O67": [11.47, 8.71, 4.04], "O68": [10.56, 7.38, 6.26], "O69": [1.22, 10.91, 1.94], "O70": [9.6, 7.29, 2.31], "O71": [5.97, 2.27, 5.8], "O72": [6.38, 1.14, 10.79], "O73": [8.73, 2.6, 5.62], "O74": [1.8, 1.0, 0.18], "O75": [5.57, 8.88, 8.31], "O76": [5.22, 10.97, 10.11], "O77": [4.25, 11.04, 7.22], "O78": [11.06, 4.28, 2.01], "O79": [1.36, 7.1, 11.11], "O80": [8.55, 2.7, 10.36], "O81": [10.53, 9.32, 1.21], "O82": [6.77, 1.03, 2.1], "O83": [4.68, 2.9, 3.36], "O84": [1.67, 10.66, 9.24], "O85": [4.66, 7.4, 5.75], "O86": [0.39, 8.4, 8.26], "O87": [2.94, 10.87, 4.67], "O88": [5.23, 4.76, 5.5], "O89": [3.89, 9.15, 2.89], "O90": [11.77, 6.78, 0.6], "O91": [7.25, 7.58, 1.66], "O92": [7.82, 8.21, 10.68], "O93": [10.33, 11.96, 1.94], "O94": [0.59, 5.56, 3.88], "O95": [3.26, 5.87, 7.88], "O96": [4.34, 4.32, 10.01], "O97": [5.9, 6.48, 7.7], "O98": [8.22, 5.74, 9.12], "O99": [8.58, 12.06, 4.48], "O100": [3.9, 4.32, 1.0], "O101": [2.45, 3.8, 4.68], "O102": [8.96, 4.92, 3.73], "O103": [1.45, 4.71, 9.76], "O104": [7.69, 11.03, 9.02], "O105": [-0.15, 9.23, 11.01], "Ni106": [3.38, 6.2, 2.91]}}, "gap_in_hse06_ev": 4.45, "gap_in_r2scan_ev": 3.34, "levels": [{"charges": "+4/+3", "above_valence_edge_in_hse06_ev": 1.86, "below_conduction_edge_in_hse06_ev": 2.58, "above_valence_edge_in_r2scan_ev": 0.09, "notes_on_hse06": ["Here a carrier lies mainly on the film's atoms beyond the defect's first neighbours at charge +4, in a trap that the film has anyway or that the defect made."]}, {"charges": "+3/+2", "above_valence_edge_in_hse06_ev": 1.29, "below_conduction_edge_in_hse06_ev": 3.15, "above_valence_edge_in_r2scan_ev": 1.16}, {"charges": "+2/+1", "above_valence_edge_in_hse06_ev": 3.09, "below_conduction_edge_in_hse06_ev": 1.36, "above_valence_edge_in_r2scan_ev": 2.19}, {"charges": "+1/0", "above_valence_edge_in_hse06_ev": 4.07, "below_conduction_edge_in_hse06_ev": 0.38, "above_valence_edge_in_r2scan_ev": 3.44, "notes_on_hse06": ["Here a carrier lies mainly on the film's atoms beyond the defect's first neighbours at charge 0, in a trap that the film has anyway or that the defect made."]}, {"charges": "+4/+2", "above_valence_edge_in_hse06_ev": 1.58, "below_conduction_edge_in_hse06_ev": 2.87, "above_valence_edge_in_r2scan_ev": 0.62, "notes_on_hse06": ["Here a carrier lies mainly on the film's atoms beyond the defect's first neighbours at charge +4, in a trap that the film has anyway or that the defect made."]}], "vertical_levels": [{"from_charge": "+3", "to_charge": "+2", "above_valence_edge_in_hse06_ev": 2.5, "below_conduction_edge_in_hse06_ev": 1.94}, {"from_charge": "+2", "to_charge": "+3", "above_valence_edge_in_hse06_ev": -0.23, "below_conduction_edge_in_hse06_ev": 4.68, "notes_on_hse06": ["Here it lies within the valence band."]}, {"from_charge": "+1", "to_charge": "+2", "above_valence_edge_in_hse06_ev": 2.01, "below_conduction_edge_in_hse06_ev": 2.44}], "u_by_charge_in_hse06_ev": {"+2": 1.79}, "states_in_hse06": [{"charge": "+4", "unpaired_electrons": 2, "carriers": "some trapped elsewhere in the film", "lowest_of_the_charges_tried_at_fermi_levels": "below 1.58 eV", "formation_energy_in_r2scan_ev": -4.86, "correction_included_in_hse06_ev": 1.11, "bonds_of_the_added_Ni": "O at 1.95, O at 2.03, O at 2.06, O at 2.09, O at 2.11 Å", "new_bonds_between_anions": ["O34–O78 at 1.43 Å"], "atoms_with_most_spin": [{"atom": "Ni106", "spin": 1.71}], "trapped_pairs": [{"what": "two holes, in a new bond", "mainly_on": [{"atom": "O34", "from_the_added_atom_angstrom": 6.3, "bonds": "O at 1.43, Nb at 2.02, Nb at 2.16 Å"}, {"atom": "O78", "from_the_added_atom_angstrom": 5.6, "bonds": "O at 1.43, Nb at 2.04, Nb at 2.19 Å"}]}], "other_minima": [{"uncorrected_energy_over_this_in_hse06_ev": 1.22, "unpaired_electrons": 2, "carriers": "on or beside the defect"}, {"uncorrected_energy_over_this_in_hse06_ev": 1.47, "unpaired_electrons": 4}], "unpaired_electrons_tried_in_either_method": [0, 2, 4], "starts": {"HSE06": 3, "r²SCAN": 37}, "largest_force_ev_per_angstrom": 0.04, "relaxed_positions_of_atoms_that_moved_over_0.15_angstrom": {"Nb1": [1.18, 0.88, 2.05], "Nb2": [6.25, 6.52, 5.64], "Nb12": [4.46, 10.72, 3.28], "Nb13": [10.17, 4.05, -0.05], "Nb18": [7.19, 7.1, 9.18], "Nb21": [3.72, 2.71, 1.99], "Nb22": [4.13, 3.21, 5.45], "Nb30": [0.82, 0.8, 9.52], "O34": [11.11, 2.59, 0.99], "O39": [0.64, 10.11, 6.21], "O41": [4.44, 6.95, 1.02], "O42": [5.96, 10.61, 4.25], "O44": [9.01, 5.27, 0.79], "O62": [5.75, 6.41, 10.38], "O63": [-0.73, 1.29, 9.11], "O67": [11.6, 8.53, 4.03], "O74": [1.48, 1.03, 0.17], "O78": [10.93, 3.75, 1.82], "O83": [4.74, 2.75, 3.57], "O84": [1.54, 10.68, 9.32], "O88": [5.16, 4.8, 5.28], "O89": [3.96, 9.01, 2.85], "O90": [11.62, 6.86, 0.49], "O94": [0.38, 5.3, 3.58], "O95": [3.37, 5.83, 8.09], "O96": [4.12, 4.24, 10.34], "O100": [4.2, 4.45, 1.66], "O101": [2.42, 3.69, 4.79], "Ni106": [5.56, 4.65, 3.26]}}, {"charge": "+3", "unpaired_electrons": 1, "carriers": "on or beside the defect", "formation_energy_in_r2scan_ev": -4.77, "correction_included_in_hse06_ev": 0.85, "bonds_of_the_added_Ni": "O at 1.72, O at 1.82, O at 1.83, O at 1.87 Å", "atoms_with_most_spin": [{"atom": "Ni106", "spin": 0.84}, {"atom": "O57", "spin": 0.16, "from_the_added_atom_angstrom": 1.7, "bonds": "Ni at 1.72, Nb at 2.08, Nb at 2.26 Å"}], "other_minima": [{"uncorrected_energy_over_this_in_hse06_ev": 0.23, "unpaired_electrons": 1}, {"uncorrected_energy_over_this_in_hse06_ev": 0.61, "unpaired_electrons": 3}, {"uncorrected_energy_over_this_in_hse06_ev": 1.87, "unpaired_electrons": 1, "carriers": "some trapped elsewhere in the film"}], "unpaired_electrons_tried_in_either_method": [1, 3], "starts": {"HSE06": 5, "r²SCAN": 32}, "largest_force_ev_per_angstrom": 0.041, "relaxed_positions_of_atoms_that_moved_over_0.15_angstrom": {"Nb1": [1.09, 0.88, 1.87], "Nb2": [6.51, 6.72, 6.03], "Nb3": [9.44, 6.35, 7.56], "Nb7": [7.74, 10.11, 4.99], "Nb8": [5.81, 10.7, 8.62], "Nb10": [4.03, 7.46, 7.82], "Nb11": [0.61, 3.33, 3.85], "Nb21": [3.59, 2.84, 2.2], "Nb22": [4.25, 3.21, 5.37], "Nb23": [2.85, 4.17, 8.94], "Nb24": [11.78, 7.53, 2.42], "Nb25": [9.6, 4.16, 5.48], "Nb26": [8.35, 5.95, 2.39], "Nb27": [5.64, 0.38, 0.68], "O31": [3.81, 1.35, 5.64], "O32": [8.18, 5.4, 6.22], "O38": [10.34, 4.75, 7.14], "O39": [0.61, 10.05, 6.29], "O41": [4.41, 6.99, 1.09], "O49": [4.46, 1.81, 0.86], "O50": [10.78, 4.55, 10.35], "O52": [7.22, 8.42, 5.27], "O54": [7.28, 11.34, 6.38], "O56": [6.48, 4.99, 1.91], "O57": [6.82, 6.22, 4.03], "O62": [5.8, 6.28, 10.58], "O65": [1.76, 2.93, 1.93], "O66": [7.79, 7.54, 7.48], "O67": [11.52, 8.5, 4.12], "O68": [10.34, 7.42, 6.38], "O71": [6.09, 2.38, 5.84], "O72": [6.25, 1.2, 10.74], "O73": [8.92, 2.5, 5.6], "O74": [1.84, 0.82, 0.08], "O75": [5.59, 8.74, 8.56], "O76": [5.08, 11.06, 10.26], "O83": [5.08, 3.2, 3.48], "O84": [1.65, 10.57, 9.1], "O85": [4.87, 7.46, 5.95], "O87": [3.02, 10.8, 4.77], "O88": [5.3, 4.89, 5.4], "O91": [7.37, 7.59, 1.77], "O94": [0.82, 5.47, 3.77], "O95": [3.1, 5.79, 7.94], "O96": [4.12, 4.33, 10.21], "O97": [5.72, 6.27, 7.9], "O98": [8.31, 5.89, 9.24], "O100": [3.9, 4.42, 1.35], "O101": [2.72, 3.43, 4.23], "O104": [7.54, 11.05, 8.99], "Ni106": [5.86, 4.84, 3.67]}}, {"charge": "+2", "unpaired_electrons": 2, "carriers": "on or beside the defect", "lowest_of_the_charges_tried_at_fermi_levels": "above 1.58 eV and below 3.09 eV", "formation_energy_in_r2scan_ev": -3.61, "correction_included_in_hse06_ev": 0.48, "bonds_of_the_added_Ni": "O at 1.96, O at 2.02, O at 2.06, O at 2.07, O at 2.09 Å", "atoms_with_most_spin": [{"atom": "Ni106", "spin": 1.71}], "unpaired_electrons_tried_in_either_method": [0, 2], "starts": {"HSE06": 2, "r²SCAN": 25}, "largest_force_ev_per_angstrom": 0.028, "relaxed_positions_of_atoms_that_moved_over_0.15_angstrom": {"Nb21": [3.71, 2.63, 2.03], "Nb22": [4.09, 3.22, 5.37], "Nb26": [8.29, 5.93, 2.34], "O41": [4.4, 6.95, 1.1], "O71": [5.97, 2.32, 5.98], "O83": [4.84, 2.74, 3.56], "O88": [5.17, 4.81, 5.28], "O95": [3.35, 5.81, 8.04], "O96": [4.08, 4.26, 10.33], "O100": [4.2, 4.4, 1.68], "Ni106": [5.57, 4.64, 3.25]}}, {"charge": "+1", "unpaired_electrons": 1, "carriers": "on or beside the defect", "lowest_of_the_charges_tried_at_fermi_levels": "above 3.09 eV and below 4.07 eV", "formation_energy_in_r2scan_ev": -1.43, "correction_included_in_hse06_ev": 0.2, "bonds_of_the_added_Ni": "O at 1.98, O at 2.01, O at 2.02, O at 2.06 Å", "atoms_with_most_spin": [{"atom": "Ni106", "spin": 0.92}], "other_minima": [{"uncorrected_energy_over_this_in_hse06_ev": 0.73, "unpaired_electrons": 3, "carriers": "some trapped elsewhere in the film"}, {"uncorrected_energy_over_this_in_hse06_ev": 0.85, "unpaired_electrons": 1, "carriers": "some trapped elsewhere in the film"}], "unpaired_electrons_tried_in_either_method": [1, 3], "starts": {"HSE06": 3, "r²SCAN": 25}, "largest_force_ev_per_angstrom": 0.034, "relaxed_positions_of_atoms_that_moved_over_0.15_angstrom": {"O56": [6.51, 4.89, 1.69], "Ni106": [5.74, 4.62, 3.57]}}, {"charge": "0", "unpaired_electrons": 2, "carriers": "some trapped elsewhere in the film", "lowest_of_the_charges_tried_at_fermi_levels": "above 4.07 eV", "formation_energy_in_r2scan_ev": 2.01, "correction_included_in_hse06_ev": 0.03, "bonds_of_the_added_Ni": "O at 1.97, O at 2.00, O at 2.00, O at 2.07 Å", "atoms_with_most_spin": [{"atom": "Ni106", "spin": 0.92}, {"atom": "Nb7", "spin": 0.65, "from_the_added_atom_angstrom": 5.9, "bonds": "O at 1.81, O at 2.02, O at 2.05, O at 2.09, O at 2.09, O at 2.32 Å"}], "other_minima": [{"uncorrected_energy_over_this_in_hse06_ev": 0.75, "unpaired_electrons": 0, "carriers": "on or beside the defect"}, {"uncorrected_energy_over_this_in_hse06_ev": 0.88, "unpaired_electrons": 0, "carriers": "on or beside the defect"}], "unpaired_electrons_tried_in_either_method": [0, 2], "starts": {"HSE06": 3, "r²SCAN": 25}, "largest_force_ev_per_angstrom": 0.02, "relaxed_positions_of_atoms_that_moved_over_0.15_angstrom": {"Nb2": [6.29, 6.49, 5.63], "O56": [6.52, 4.88, 1.68], "O62": [5.7, 6.42, 10.49], "Ni106": [5.74, 4.59, 3.57]}}], "notes_on_the_results": {"warnings": ["A later check found that this learned potential's quench tends to leave Nb₂O₅ too open. We haven't tested how that affects the defects."]}}